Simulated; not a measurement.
{"formula": "TlBaSrCa2Cu3O9", "space_group": "Pm", "property": "band gap", "method": {"name": "HSE06, without phonons or spin–orbit coupling", "program": "dft", "known_error": "In our tests HSE06 left no gap in two magnets that are measured to have one of about 1 eV or more."}, "notes": ["The calculation keeps the crystal's symmetry, so it could miss a gap that needs orbitals or charges to order, or atoms to pair.", "The remaining notes are on the crystal's structure and ground state.", "r²SCAN binds monovalent Cu in oxides too weakly against divalent Cu and the metal, by about 0.1 eV for each Cu atom in our test against measurement. So it makes Cu₂O unstable against CuO and Cu, though the real one is stable.", "Without a U, r²SCAN can turn an insulating oxide or halide with moments into a metal.", "r²SCAN can give a metal moments that are too large, or that the real one lacks, and can choose the wrong order."], "caution": "Some of these results are doubtful; see the notes after them.", "structure": {"cell": {"a": 3.798, "b": 3.784, "c": 15.602, "beta": 90.09}, "sites": [["Tl", "1a", -0.0181, 0, 0.0025], ["Ba", "1b", 0.4262, 0.5, 0.8318], ["Sr", "1b", 0.4238, 0.5, 0.1645], ["Ca", "1b", 0.4238, 0.5, 0.3859], ["Ca", "1b", 0.4252, 0.5, 0.5969], ["Cu", "1a", 0.9246, 0, 0.4909], ["Cu", "1a", 0.9227, 0, 0.2804], ["Cu", "1a", 0.9255, 0, 0.699], ["O", "1a", 0.4246, 0, 0.4907], ["O", "1a", 0.4226, 0, 0.29], ["O", "1a", 0.4255, 0, 0.6912], ["O", "1a", 0.9077, 0, 0.1362], ["O", "1a", 0.9169, 0, 0.8687], ["O", "1b", 0.3482, 0.5, 0.0056], ["O", "1b", 0.9246, 0.5, 0.4906], ["O", "1b", 0.9237, 0.5, 0.2909], ["O", "1b", 0.9261, 0.5, 0.69]], "relaxed_in": "r²SCAN", "starting_structure": "a calculated one from the Materials Project"}, "values": {"band_gap_eV": 0.0, "sizes_of_the_largest_moments_within_atomic_spheres_μB": {"Cu": 0.57}}, "ground_state": {"method": "r²SCAN", "program": "dft", "energy_above_hull_meV_per_atom": 15, "band_gap_eV": 0.0, "band_gap_with_spin_orbit_eV": 0.0, "magnetic_order": "antiferromagnetic"}, "notes_on_the_results": {"notes": ["HSE06's state is the lower of two that were found with the d or f orbitals filled differently, by 13 meV per atom.", "HSE06's run for the gap ends with other moments than the ground state's: the moment on one Cu goes from 0.05 to 0.56 μB."]}, "run_times": {"this_property": ["HSE06 single point with band energies (34 atoms, 48 k-points, bands at 7 k-points, spin-polarised): 4.9 min on 32 vCPUs (Intel Xeon).", "PBEsol+U single point, 2 runs (34 atoms, 9 k-points, spin-polarised): 50 to 62 s each on 4 vCPUs (Intel Xeon).", "PBEsol+U search for the lowest filling of the orbitals (34 atoms, 9 k-points, spin-polarised, light settings): 7.3 min on 16 vCPUs (Intel Xeon).", "HSE06 single point with band energies (34 atoms, 48 k-points, bands at 7 k-points, spin-polarised): 95 min on 32 vCPUs (Intel Xeon).", "Together these used 55 vCPU-hours."]}}